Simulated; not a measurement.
{"formula": "K2SnGeCl6", "space_group": "R3", "property": "spin–orbit splittings at the band edges", "method": {"name": "r²SCAN with spin–orbit coupling", "program": "dft", "known_error": "In our tests on 11 semiconductors with no atom heavier than tellurium, r²SCAN's split-off energies were typically 5% under the measured ones (in Carrier and Wei, arXiv:cond-mat/0403409), while its gaps are usually too narrow, and its spin splittings have had only one test against measurement (Sakano et al., arXiv:1205.3005)."}, "notes": ["The bands, and so the gap, were made self-consistent with spin–orbit coupling, with no atom moved.", "The remaining notes are on the crystal's structure and ground state.", "The gap of a halide in r²SCAN+rVV10 is typically 25 to 35% too narrow, by our tests.", "With spin–orbit coupling a gap in r²SCAN+rVV10 is usually too narrow, so it needn't be nearer the real one than the gap without."], "values": {"r²SCAN_gap_without_the_coupling_eV": 2.66, "r²SCAN_gap_with_the_coupling_eV": 2.5, "valence_top_at": "Γ", "conduction_bottom_at": "Γ", "valence_spin_splitting_meV": 0, "valence_spin_splitting_coefficient_α_eV_Å": 0.15, "conduction_split_off_energy_eV": 0.29, "conduction_spin_splitting_meV": 8, "conduction_spin_splitting_coefficient_α_eV_Å": 0.19}, "structure": {"cell": {"a": 7.369, "c": 19.952}, "sites": [["K", "3a", 0, 0, 0], ["K", "3a", 0, 0, 0.5005], ["Sn", "3a", 0, 0, 0.7054], ["Ge", "3a", 0, 0, 0.2082], ["Cl", "9b", 0.0171, 0.6182, 0.4407], ["Cl", "9b", 0.0376, 0.4108, 0.9375]], "relaxed_in": "r²SCAN+rVV10", "starting_structure": "a calculated one from the Alexandria database"}, "ground_state": {"method": "r²SCAN+rVV10", "program": "dft", "energy_above_hull_meV_per_atom": 56, "magnetic_order": "none"}, "notes_on_the_results": {"notes": ["Without the coupling, the conduction edge at Γ has three levels within 184 meV. With it, the second pair of levels there lies 258 meV higher than the first, and the third 378 meV higher. That fits one threefold level which the crystal field has split, with a split-off energy of 288 meV, though the levels' orbitals weren't examined.", "Without the coupling, the valence edge isn't a threefold level that lies clear of the other bands, so it gets no split-off energy.", "Spins at the valence edge: the band's two branches lie within 1 meV of each other. Near Γ they part by 2αk, with a linear coefficient α of 0.15 eV Å across [0 0 1] and next to nothing along it. The spins circle round the point at right angles to k, in Rashba's pattern. Their component along any one axis makes up at most 50% of their squared length, with each direction of k weighted by its splitting squared. Rashba's pattern makes up 96% of the spins' squared length, with the same weights.", "Spins at the conduction edge: the band's two branches lie 7.8 meV apart. The edge lies 0.022 Å⁻¹ from Γ, where time reversal makes them meet, and under 1 meV lower than the band there. Near Γ they part by 2αk, with a linear coefficient α of 0.19 eV Å across [0 0 1] and next to nothing along it. The spins mix Rashba's pattern with a radial one. Their component along any one axis makes up at most 34% of their squared length, with each direction of k weighted by its splitting squared. Rashba's pattern makes up 46% of the spins' squared length, with the same weights."]}, "run_times": {"this_property": ["r²SCAN single point, 2 runs (10 atoms): 11 s (3×3×3 k-mesh) and 29 s (5×5×5 k-mesh) on 4 vCPUs (Intel Xeon).", "r²SCAN single point with band energies, 2 runs (10 atoms, 3×3×3 k-mesh): 16 s (bands at 10 k-points) and 31 s (bands at 40 k-points) on 4 vCPUs (Intel Xeon).", "r²SCAN+SOC single point with band energies (10 atoms, 3×3×3 k-mesh, with a search for the band edges over many further k-points): 31 s on 16 vCPUs (Intel Xeon).", "Together these used 14 vCPU-minutes."]}}